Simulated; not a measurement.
{"formula": "Pb5Bi2Se8", "space_group": "P-3m1", "property": "electric field gradients and quadrupole couplings", "method": {"name": "r²SCAN+rVV10", "program": "dft", "known_error": "In our tests on 74 crystals, 83 quadrupole couplings of various elements lay typically 10% from the measured ones, and within 25% four times in five, though small ones can be far off."}, "notes": ["The gradients are for atoms at rest. Vzz is the tensor's principal value of largest size. A coupling is the size of eQVzz/h, for the isotope's tabulated quadrupole moment Q (Stone, IAEA, INDC(NDS)-0833, 2021, and for Bi arXiv:2503.19488). A site's number counts its element's sites in the structure's order. The gradients are calculated with harder PAW data than usual, which can change the gradients at elements other than Bi by about a tenth.", "Spin–orbit coupling is left out, which can move the gradients at and beside Pb and Bi. In our tests it moved some heavy elements' by next to nothing, and Bi's in Bi₂Se₃ by over half.", "The remaining notes are on the crystal's structure and ground state.", "The ground state's two gaps alone don't show whether spin–orbit coupling has inverted the bands.", "Without spin–orbit coupling, the gap in r²SCAN+rVV10 of a compound of Pb, Bi or Po can be far wider than the real one, as it is in PbTe and Bi₂Te₃.", "With spin–orbit coupling a gap in r²SCAN+rVV10 is usually too narrow, unless the bands are inverted, so it needn't be nearer the real one than the gap without."], "structure": {"cell": {"a": 4.269, "c": 27.502}, "sites": [["Pb", "1a", 0, 0, 0], ["Pb", "2d", "1/3", "2/3", 0.1314], ["Pb", "2d", "1/3", "2/3", 0.7368], ["Bi", "2c", 0, 0, 0.3972], ["Se", "2c", 0, 0, 0.197], ["Se", "2d", "1/3", "2/3", 0.3284], ["Se", "2d", "1/3", "2/3", 0.5492], ["Se", "2d", "1/3", "2/3", 0.9344]], "relaxed_in": "r²SCAN+rVV10", "starting_structure": "a calculated one, made by putting other elements into a structure from the Materials Project or the Crystallography Open Database and relaxing it with the learned potential PET-OMat"}, "values": {"sites": {"Pb1": {"Vzz_1e21_V_per_m2": -0.62, "asymmetry": 0.0}, "Pb2": {"Vzz_1e21_V_per_m2": -0.65, "asymmetry": 0.0}, "Pb3": {"Vzz_1e21_V_per_m2": -0.77, "asymmetry": 0.0}, "Bi": {"Vzz_1e21_V_per_m2": 0.32, "asymmetry": 0.0, "Vzz_axis": "along c", "isotope": "209Bi", "quadrupole_coupling_size_MHz": 3.3, "highest_NQR_line_MHz": 0.551}, "Se1": {"Vzz_1e21_V_per_m2": 2.1, "asymmetry": 0.0}, "Se2": {"Vzz_1e21_V_per_m2": 3.19, "asymmetry": 0.0}, "Se3": {"Vzz_1e21_V_per_m2": -7.65, "asymmetry": 0.0}, "Se4": {"Vzz_1e21_V_per_m2": 1.85, "asymmetry": 0.0}}}, "ground_state": {"method": "r²SCAN+rVV10", "program": "dft", "energy_above_hull_meV_per_atom": 4, "magnetic_order": "none"}, "notes_on_the_results": {"notes": ["By Löwdin's projections, Bi's p orbital along the axis of Vzz holds 0.77 electrons, and the two across it 0.78 each on average. These counts move charge from anions to cations, so they compare only between sites with like neighbours, and to about 0.03 electron. In our tests an imbalance of under 0.2 electron followed the gradient poorly."]}, "run_times": {"this_property": ["r²SCAN+rVV10 single point with electric field gradients (15 atoms, 144 k-points, 800 eV cutoff): 35 s on 16 vCPUs (Intel Xeon).", "r²SCAN+rVV10 single point (15 atoms, 144 k-points): 35 s on 16 vCPUs (Intel Xeon).", "Together these used 19 vCPU-minutes."]}}